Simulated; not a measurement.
{"formula": "MgPd3In2", "space_group": "P-3m1", "property": "relaxed structure and formation energy", "method": {"name": "r²SCAN", "program": "dft", "known_error": "On alloys and other crystals with few anions or none in our tests, it missed measured formation enthalpies by 0.05 eV per atom and volumes by 1.5% on average. Its competing phases and elements may have used one too. Put on one zero, their energies agreed within 0.13 meV per atom in nine of ten, but about one magnetic run in fifty ended in another state."}, "notes": ["A learned potential took the relaxation's first steps, and DFT finished it. No distortion of lower symmetry was looked for, except any that an order of spins or orbitals brings, so the crystal may be unstable against one.", "The hull is built from a list of measured and predicted phases of these elements, in the same method. Most of those were relaxed by a learned potential and then loosely by DFT, which in a few left the potential's cell as it was.", "In our tests the cohesive energies of 22 transition metals missed by 0.4 eV per atom on average, and a compound carries its elements' errors in proportion.", "The states at the Fermi level are averaged over about 0.1 eV.", "A label such as Pd1 counts that element's sites, in the structure's order.", "The formation energy is relative to hcp Mg, fcc Pd (ferromagnetic in r²SCAN, unlike the real metal; the moments lower that metal by about 10 meV per Pd atom) and tetragonal In."], "caution": "Some of these results are doubtful; see the notes after them.", "structure": {"cell": {"a": 4.573, "c": 5.596}, "sites": [["Mg", "1a", 0, 0, 0], ["Pd", "1b", 0, 0, 0.5], ["Pd", "2d", "1/3", "2/3", 0.1709], ["In", "2d", "1/3", "2/3", 0.6762]], "relaxed_in": "r²SCAN", "before_relaxation": {"source": "a guess, made by putting other elements into another crystal's structure, and relaxing or resizing it with learned potentials", "space_group": "P-3m1", "cell": {"a": 4.581, "c": 5.601}, "sites": [["Mg", "1a", 0, 0, 0], ["Pd", "1b", 0, 0, 0.5], ["Pd", "2d", "1/3", "2/3", 0.1704], ["In", "2d", "1/3", "2/3", 0.6753]]}}, "values": {"formation_energy_eV_per_atom": -0.665, "energy_above_hull_meV_per_atom": 0, "cohesive_energy_eV_per_atom": 3.8, "band_gap_eV": 0.0, "states_at_fermi_level_per_eV_per_atom": 0.33, "unenhanced_sommerfeld_coefficient_mJ_per_K2_per_mol_of_atoms": 0.78, "density_g_per_cm3": 9.39, "volume_Å3_per_atom": 16.89, "magnetic_order": "none", "dimensions_of_bonding": 3, "is_polar": false, "nearest_neighbours_Å": {"Pd–In": 2.77, "Mg–Pd": 2.8}, "neighbours": {"Mg": "8 Pd (2 at 2.80 and 6 at 2.81 Å) and 6 In at 3.20 Å", "Pd1": "2 Mg at 2.80 Å, 6 In at 2.82 Å and 6 Pd at 3.22 Å", "Pd2": "5 In (1 at 2.77, 3 at 2.78 and 1 at 2.83 Å), 3 Mg at 2.81 Å and 6 Pd (3 at 3.22 and 3 at 3.26 Å)", "In": "8 Pd at 2.77 to 2.83 Å, 3 Mg at 3.20 Å and 3 In at 3.30 Å"}, "lowest_mixture_of_other_formulas": [{"formula": "MgPd2In", "space_group": "Fm-3m", "share_of_atoms": 0.667, "formation_energy_eV_per_atom": -0.702, "structure_is_from": "the Materials Project"}, {"formula": "Pd13In9", "space_group": "P-3m1", "share_of_atoms": 0.175, "formation_energy_eV_per_atom": -0.588, "structure_is_by_analogy": true}, {"formula": "Pd2In3", "space_group": "P-3m1", "share_of_atoms": 0.159, "formation_energy_eV_per_atom": -0.556, "structure_is_from": "the Materials Project"}], "energy_above_that_mixture_meV_per_atom": -6}, "notes_on_the_results": {"notes": ["Learned potentials relaxed some other structures of this formula and put them higher, and DFT didn't calculate them, so one may still be lower. The nearest is in space group Cmmm, and is estimated to lie about 20 meV per atom higher.", "The relaxed crystal is itself among the listed phases, one built by analogy with a form of MgPd₃Cu₂.", "No lower state came from starting with parallel spins."]}, "run_times": {"relaxation_and_ground_state": ["The learned potential PET-MAD, first guess at the structure, which DFT may not use (6 atoms): 6 s on 4 vCPUs (Intel Xeon).", "r²SCAN single point, 5 runs (6 atoms): from 7 s (100 k-points, spin-polarised) to 15 s (972 k-points) on 4 vCPUs (AMD EPYC), summing to 52 s.", "r²SCAN relaxation (6 atoms, 448 k-points, 4 steps): 13 s on 4 vCPUs (AMD EPYC).", "r²SCAN relaxation (6 atoms, 972 k-points, 4 steps): 12 s on 16 vCPUs (AMD EPYC).", "r²SCAN single point with band energies (6 atoms, 525 k-points, bands at 231 k-points): 22 s on 4 vCPUs (AMD EPYC).", "Together these used 9.4 vCPU-minutes."]}}